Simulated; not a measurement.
{"series": "Knocking atoms off bare TiN(100), then modified (added O: 1 in the cell, or 1.4 per nm²), along the normal", "what_changes": "the kicked atoms", "about": "These values are gathered from the members' own records, and the series may have further members that aren't given here. A pair of members is compared in the methods that have both. The methods disagree on it if two put it in opposite orders, each by more than any stated margin, and it's otherwise too close to tell if one is within that margin. Signs are counted likewise. A percentage is null where the mean size is within the margin. Agreement between methods doesn't show that they're right.", "quantities": [{"quantity": "the least kick that takes it off, in eV", "methods_and_checks": ["Molecular dynamics in r²SCAN in VASP, on few k-points, with each threshold found to within 3%. Where surfaces are compared, each has one site, chosen for its few bonds to the host, and beside a foreign atom if any is. It needn't be the easiest site. A group's atoms all get the same velocity, and the threshold for a recoil of just one of them could be quite different. A sample was searched again in other functionals. Three thresholds in r²SCAN were checked against electron-beam damage. A threshold's largest part is the energy to free an atom, which was checked by 24 elements' cohesive energies, without zero-point or spin–orbit terms. In r²SCAN those are a mean of 0.36 eV (6%) off, and the differences between elements 0.51 eV (25%), of which 94% have the right sign. The three thresholds meet the marks that were set beforehand, and those differences miss theirs, of 20%. Neither check has a surface of this sort, so it's unchecked."], "members": [{"member": "O from atom 64, with 1 bond to Ti", "note": "Its own record lists doubts.", "r²SCAN": 8.13}, {"member": "TiO from atom 54, with 5 bonds to N", "r²SCAN": 7.69}]}, {"quantity": "the frozen removal energy, in eV", "methods_and_checks": ["In VASP, on few k-points. The energy to take the kicked atoms far away with every atom frozen, theirs and the slab's, as single points on the r²SCAN structure. The slab and the free atoms are each neutral, and each the lowest that a few starting spins led to. The other methods start from r²SCAN's electronic states, and only rVV10 has long-range dispersion. Nothing relaxes, so it's more than a desorption energy. It can't be measured."], "members": [{"member": "O from atom 64, with 1 bond to Ti", "note": "Its own record lists doubts.", "r²SCAN": 7.63, "r²SCAN+rVV10": 7.7, "PBEsol": 8.01, "RPBE": 7.38}, {"member": "TiO from atom 54, with 5 bonds to N", "r²SCAN": 7.71, "r²SCAN+rVV10": 8.02, "PBEsol": 8.21, "RPBE": 6.74}], "agreement": {"margin": 0.1, "all methods": {"on_each_member's_sign": {"agree": 2, "disagree": 0}, "on_each_pair's_order": {"agree": 0, "disagree": 1}}, "r²SCAN+rVV10 against r²SCAN": {"on_each_member's_sign": {"agree": 2, "disagree": 0}, "on_each_pair's_order": {"agree": 0, "disagree": 0, "too_close_to_tell": 1}, "mean_difference": 0.19, "mean_absolute_difference_as_percent_of_the_mean_size": 2.5, "mean_absolute_difference_in_changes_between_members_as_percent_of_their_mean_size": null}, "PBEsol against r²SCAN": {"on_each_member's_sign": {"agree": 2, "disagree": 0}, "on_each_pair's_order": {"agree": 0, "disagree": 0, "too_close_to_tell": 1}, "mean_difference": 0.44, "mean_absolute_difference_as_percent_of_the_mean_size": 5.7, "mean_absolute_difference_in_changes_between_members_as_percent_of_their_mean_size": null}, "RPBE against r²SCAN": {"on_each_member's_sign": {"agree": 2, "disagree": 0}, "on_each_pair's_order": {"agree": 0, "disagree": 0, "too_close_to_tell": 1}, "mean_difference": -0.61, "mean_absolute_difference_as_percent_of_the_mean_size": 8.0, "mean_absolute_difference_in_changes_between_members_as_percent_of_their_mean_size": null}}}]}